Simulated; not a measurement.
{"formula": "ZnBe2S3", "space_group": "Fdd2", "property": "point defect", "of": {"defect": "Zn vacancy"}, "method": {"name": "r²SCAN supercell at one k-point, searched from several starting structures in PBEsol, corrected for its size, and set against HSE06's band edges", "program": "VASP 6.6.1, with our DFT code for the band edges and the permittivity, and pydefect 0.10.1 for the correction", "known_error": "This sort of defect wasn't checked systematically, but donors' levels deeper than 0.1 eV were 0.4 eV from measured ones on average, and anion vacancies' 0.6 eV, and localised holes were up to 0.8 eV too deep; formation energies were 0.5 eV off for Schottky and Frenkel pairs, nearly all in halides, and a like calculation of neutral oxygen vacancies was 0.8 eV off."}, "notes": ["Charges from +4 to −2 were calculated, in a supercell of 72 atoms whose images lie 10.0 Å apart. There, at one mean-value k-point, away from Γ, VASP relaxed 46 defect structures with PBEsol, and then, with r²SCAN, the best at each charge that the defect held. A relaxation stops, often at its first step in the second functional, once it is predicted to gain under 4 meV more in the first or 8 meV in the second, and that gain is counted. One that runs out of steps may have up to 50 meV left. The size correction (after Kumagai and Oba) uses a static permittivity of 7.7 to 7.8 by axis.", "At a charge of 0 or above, the vacancy's holes can bond the anions around it in many ways. So further starting structures brought those anions together, or moved one towards the empty site. The most promising new structures, if any, were also relaxed in r²SCAN, and count where it finds them clearly lower. A still lower one isn't ruled out.", "The remaining notes are on the crystal's structure and ground state.", "The gap in r²SCAN is typically 20 to 30% too narrow, by our tests."], "caution": "Some of these results are doubtful; see the notes after them.", "values": {"host_band_gap_eV": 4.1, "stable_charges": [2, -1, -2], "further_charges_may_be_stable": true, "transition_levels": [{"charges": "+2/-1", "above_valence_band_eV": 0.61, "below_conduction_band_eV": 3.49}, {"charges": "-1/-2", "above_valence_band_eV": 1.6, "below_conduction_band_eV": 2.5, "kind": "hole localised at the defect"}], "formation_energy_with_fermi_level_at_valence_band_top_eV": {"+4": 2.23, "+2": 1.53, "0": 2.75, "-1": 3.36, "-2": 4.96}, "formation_energy_with_fermi_level_in_mid_gap_eV": 0.86, "growth_for_these_energies": {"favours_the_defect": "most", "chemical_potentials_from_elements_at_0_K_eV": {"Zn": -1.96}, "in_equilibrium_with": ["the phases into which the crystal would decompose, in its place", "elemental S", "solid ZnS from the Materials Project"]}, "opposite_growth": {"chemical_potentials_from_elements_at_0_K_eV": {"Zn": 0.0}, "in_equilibrium_with": ["the phases into which the crystal would decompose, in its place", "elemental Zn"], "adds_to_formation_energy_eV": 1.96}, "unpaired_electrons": {"+2": 0, "-1": 1, "-2": 0}, "capture_of_a_carrier": {"charge_before": -1, "captures": "electron", "zero_phonon_line_eV": 2.5, "relaxation_energy_eV": 0.38, "mean_phonon_energy_meV": 54, "huang_rhys_factor": 7.1, "classical_barrier_to_nonradiative_capture_eV": 2.91, "emission_peak_if_radiative_eV": 2.12, "emission_width_at_300_K_eV": 0.38}}, "structure": {"cell": {"a": 7.148, "b": 21.424, "c": 10.031}, "sites": [["Zn", "16b", 0.0017, 0.1696, 0], ["Be", "8a", 0, 0, 0.0005], ["Be", "8a", 0, 0, 0.4999], ["Be", "16b", 0.0009, 0.1656, 0.4991], ["S", "16b", 0.0018, 0.2576, 0.1332], ["S", "16b", 0.0161, 0.4212, 0.6233], ["S", "16b", 0.0162, 0.0825, 0.6174]], "relaxed_in": "r²SCAN", "starting_structure": "a calculated one from the Alexandria database"}, "ground_state": {"method": "r²SCAN", "program": "our DFT code", "energy_above_hull_meV_per_atom": 19, "magnetic_order": "none"}, "notes_on_the_results": {"notes": ["Aligned by the mean electrostatic potential, HSE06's valence-band top lies 0.46 eV below r²SCAN's, and its conduction-band bottom 0.09 eV above r²SCAN's, whose gap is 3.56 eV with the supercell's settings. Unless it is said below, a deep level stays put while those edges move, so its depth changes by that edge's shift.", "The level (+2/−1) is where those two charges cross, but the charge +1 may be stable between them, since no state was found that holds its electron, but with a calculated band mass of 0.39 free-electron masses that would be bound too tightly for a hydrogen-like model. Whatever that state's energy, the charges +2 and 0 cross 0.61 eV above the valence-band top and 3.49 eV below the conduction-band bottom. At the level (−1/−2) the hole is localised on a single S (one with 2 Be and 1 Zn neighbours). Its energy is taken from the orbital that it empties, in the distorted cell with that orbital filled, since r²SCAN would spread it out, and moves with the valence-band top from r²SCAN to HSE06.", "At a charge of −2, its 4 nearest S (at first 2.31 Å away) move about 0.1 Å inwards. At a charge of +2, one S atom nearby moves 2.0 Å, into the empty site, and then has 2 S at 2.10 Å. At a charge of −1 the defect has the localised hole. 58% of its orbital is on one S, with 7% on another S nearby. The first S's 2 bonds to Be, of 2.04 Å, lengthen by 0.07 Å, and its bond to Zn, of 2.24 Å, lengthens by 0.07 Å.", "At a charge of 0 it or the atoms near it can rearrange, but the best such structure that was found misses being stable by 0.00 eV where it comes nearest: one S atom nearby moves 1.0 Å towards the site, and then has 1 S at 2.14 Å, 1 Be at 2.17 Å and 1 Zn at 2.36 Å, while one other S atom moves 0.5 Å towards the site.", "These energies put the crystal 19 meV per atom above its competing phases of other formulas, which is within the functional's error, so it is taken as level with them, which narrows the chemical potentials' range or fixes them.", "At a charge of −1 the defect can capture an electron from the conduction-band bottom, which frees 2.50 eV. The atoms then move, by 1.7 amu^½ Å in mass-weighted distance, and give 0.38 eV to phonons, so the emission peaks at 2.12 eV. Of that relaxation, 0.12 eV is the correction for the cell's size, mostly for the ions' polarisation beyond it. The motion and its forces are only those within the cell. By the forces that set off that motion, the phonons' mean energy is 54 meV, and so the Huang–Rhys factor is 7.1. That makes the band 0.34 eV wide at half its height in the cold, and 0.38 eV at 300 K. The two states' parabolas cross 2.9 eV up, which is the classical barrier to capture without light. Any error in HSE06's gap passes into these energies. Stiff modes rule the phonons' mean energy, so the Huang–Rhys factor is a lower bound. In our tests in GaN, this method's emission peaks were 0.15 to 0.9 eV too low.", "These further numbers aren't settled. States at a charge of +3 and +1 aren't counted, since this method can't put a further, loosely held hole on the same footing as the trapped first one. If they are counted, then by r²SCAN's own states, at +4, +3, +2, +1, 0, −1 and −2, without the trapped one, (+3/+2) lies 0.06 eV above the valence-band top, and the metastable (+2/+1) lies 1.14 eV above the valence-band top. A carrier in a wide orbital is counted from its band edge there, and moves with it from r²SCAN to HSE06. The energy of so spread a hole depends on the cell. At its one k-point, the perfect crystal's highest filled level lies 0.15 eV below the valence-band top.", "With the Fermi level less than 1.62 eV below the conduction-band bottom its energy is below zero, so it would form until it had pushed the Fermi level back.", "The size correction reaches 3.1 eV, so the energy at a charge of +4 is less sure. Only the nearest neighbours are listed, so longer bonds may be left out. HSE06 often makes so wide a gap too narrow, by a few tenths of an eV or, in the widest, by over 2 eV, so levels may lie further from one edge or both than is given, and one just inside the true gap may be missed. The edges' error also passes into the formation energies of charged states, and of those with a shallow or localised carrier."]}, "run_times": {"this_property": ["Our DFT code, r²SCAN single point (24 atoms, 32 k-points): 13 s on 4 vCPUs (Intel Xeon).", "Our DFT code, HSE06 single point with band energies (24 atoms, 15 k-points, bands at 1 k-point): 45 s on 16 vCPUs (AMD EPYC).", "Our DFT code, r²SCAN single point with band energies (24 atoms, 63 k-points, bands at 4 k-points): 18 s on 4 vCPUs (Intel Xeon).", "Our DFT code, r²SCAN DFPT Γ-point phonons, permittivity and Born charges with their ground state (24 atoms, 32 k-points, further k-points of its own for the field's response): 78 s on 16 vCPUs (AMD EPYC).", "pydefect, finite-size charge corrections, 47 runs: 1 to 5 s each on 4 vCPUs (AMD EPYC), summing to 1.9 min.", "Its runs, timed or not, include those on the perfect crystal, and any on an element, but not those behind its hull of competing phases."]}}